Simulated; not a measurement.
{"formula": "Sc2SeS2", "space_group": "Immm", "property": "Seebeck coefficient against doping and temperature", "of": {"carriers": "electrons"}, "method": {"name": "Boltzmann equation at a constant relaxation time, on r²SCAN's bands with spin–orbit coupling", "program": "The DFT code and BoltzTraP2 26.3.1"}, "notes": ["BoltzTraP2 interpolated the bands from 328 k-points that symmetry leaves distinct, and misses further points near the edges by about 1 meV.", "Each mass is that of one parabolic band with as many electrons and the same conductivity or Seebeck coefficient.", "The values without an axis are for grains of all orientations side by side.", "While one sign of carrier conducts, the coefficient depends on how the relaxation time changes with energy, and not on its length. The second set of values has scattering in proportion to the density of states, which in doped crystals missed measurements by more, nearly always falling short, and sometimes had the wrong sign.", "Doping only moves the Fermi level in the static crystal's bands, which is crude at 10²¹ per cm³. Phonon drag and polarons are left out, and whether the crystal can be so doped or so heated isn't calculated.", "The remaining notes are on the crystal's structure and ground state.", "The gap in r²SCAN is typically 20 to 30% too narrow, by our tests."], "caution": "Some of these results are doubtful; see the notes after them.", "structure": {"cell": {"a": 3.765, "b": 5.112, "c": 11.86}, "sites": [["Sc", "4i", 0, 0, 0.1631], ["Se", "2b", 0, 0.5, 0.5], ["S", "4j", 0.5, 0, 0.3098]], "relaxed_in": "r²SCAN", "starting_structure": "a calculated one, made by putting other elements into a structure from the Materials Project or the Crystallography Open Database and relaxing it with the learned potential PET-OMat"}, "values": {"net_doping_per_cm3": [1e+18, 1e+19, 1e+20, 1e+21], "seebeck_coefficient_microvolt_per_K": {"300 K": [-458, -267, -134, -77], "600 K": [-626, -430, -256, -128], "900 K": [-718, -520, -330, -164]}, "seebeck_coefficient_with_scattering_by_density_of_states_microvolt_per_K": {"300 K": [-380, -190, -33, -23], "600 K": [-491, -295, -117, -45], "900 K": [-576, -380, -192, -75]}, "seebeck_coefficient_by_axis_microvolt_per_K": {"a": {"300 K": [-454, -263, -123, -74], "600 K": [-611, -415, -242, -122], "900 K": [-703, -506, -316, -156]}, "b": {"300 K": [-466, -278, -166, -96], "600 K": [-674, -479, -303, -154], "900 K": [-763, -566, -372, -193]}, "c": {"300 K": [-463, -274, -148, -72], "600 K": [-634, -439, -262, -120], "900 K": [-718, -520, -328, -157]}}, "conductivity_over_relaxation_time_1e18_per_ohm_m_s": {"300 K": [0.052, 0.52, 4.7, 34], "600 K": [0.042, 0.42, 4.0, 32], "900 K": [0.035, 0.35, 3.4, 30]}, "conductivity_over_relaxation_time_by_axis_1e18_per_ohm_m_s": {"a": {"300 K": [0.1, 1.0, 8.9, 54], "600 K": [0.077, 0.76, 7.0, 51], "900 K": [0.06, 0.6, 5.7, 47]}, "b": {"300 K": [0.017, 0.17, 1.7, 19], "600 K": [0.018, 0.18, 1.8, 19], "900 K": [0.019, 0.19, 1.9, 19]}, "c": {"300 K": [0.037, 0.37, 3.5, 28], "600 K": [0.032, 0.32, 3.1, 26], "900 K": [0.027, 0.27, 2.7, 23]}}, "undoped_seebeck_coefficient_microvolt_per_K": {"900 K": -39}, "undoped_seebeck_coefficient_with_scattering_by_density_of_states_microvolt_per_K": {"900 K": 86}, "undoped_seebeck_coefficient_by_axis_microvolt_per_K": {"a": {"900 K": -261}, "b": {"900 K": -70}, "c": {"900 K": 276}}, "undoped_conductivity_over_relaxation_time_1e18_per_ohm_m_s": {"900 K": 0.00058}, "undoped_conductivity_over_relaxation_time_by_axis_1e18_per_ohm_m_s": {"a": {"900 K": 0.00082}, "b": {"900 K": 0.0003}, "c": {"900 K": 0.00061}}, "undoped_carriers_of_each_sign_per_cm3": {"900 K": 8400000000000000.0}, "fermi_level_above_the_conduction_band_bottom_eV": {"300 K": [-0.07, 0.0, 0.09, 0.23], "600 K": [-0.21, -0.09, 0.04, 0.21], "900 K": [-0.4, -0.22, -0.04, 0.18]}, "conductivity_mass_in_electron_masses": {"300 K": [0.54, 0.54, 0.6, 0.83], "600 K": [0.67, 0.67, 0.71, 0.88], "900 K": [0.8, 0.8, 0.82, 0.94]}, "seebeck_mass_in_electron_masses": {"300 K": [0.76, 0.78, 1.1, 2.7], "600 K": [1.4, 1.4, 1.7, 2.4], "900 K": [1.9, 1.9, 2.0, 2.3]}, "highest_power_factor_over_relaxation_time_1e10_W_per_m_K2_s": {"300 K": 20, "600 K": 52, "900 K": 80}, "doping_at_that_power_factor_per_cm3": {"300 K": 1e+21, "600 K": 1e+21, "900 K": 1e+21}, "seebeck_coefficient_at_that_power_factor_microvolt_per_K": {"300 K": -77, "600 K": -128, "900 K": -164}, "with_a_coefficient_of_at_least_100_microvolt_per_K": {"highest_power_factor_over_relaxation_time_1e10_W_per_m_K2_s": {"300 K": 16}, "doping_at_that_power_factor_per_cm3": {"300 K": 4e+20}, "seebeck_coefficient_at_that_power_factor_microvolt_per_K": {"300 K": -101}}, "gap_of_these_bands_eV": 1.54}, "ground_state": {"method": "r²SCAN", "program": "dft", "energy_above_hull_meV_per_atom": 13, "magnetic_order": "none"}, "notes_on_the_results": {"notes": ["The bands have a gap of 1.54 eV, against a gap of 1.57 eV without spin–orbit coupling.", "Within 0.3 eV of their bottom, the conduction bands have minima at the zone-boundary point k = (0, 0, 1) (one valley), at a point near k = (0.3, 0, 1) (2 valleys, 0.11 eV higher) and at the zone-boundary point k = (0.5, 0, 0.5) (2 valleys, 0.19 eV higher). Here k is in the reciprocal axes of the conventional cell. Valleys with a barrier of under 15 meV between them count as one.", "The undoped values hang on the gap, and the coefficient above all on the assumption that electrons and holes have the same relaxation time. At 900 K the two sets disagree even in its sign, so the bands alone don't settle it. At 900 K they hold only for a perfect crystal, since a real one's defects can outnumber so few carriers. At 300 and 600 K the gap is too wide for the sums to give them.", "The highest power factor is sought among the dopings of 10¹⁷ to 10²¹ per cm³ that give the coefficient the carriers' own sign, and leave the Fermi level within 0.5 eV of the gap. At 300, 600 and 900 K it is still rising at one of those limits. At 300 K its coefficient is under 100 μV/K in size, so the carriers' own conduction of heat would leave a poor thermoelectric."], "on_the_method": {"known_error": "In our only tests with gaps over 1 eV in r²SCAN, on three oxides and TiCoSb, whose gaps reach 2.2 eV, it fell short of all 14 measured coefficients, typically by a third."}}, "run_times": {"this_property": ["r²SCAN+SOC single point with band energies, 3 runs (5 atoms, 72 k-points): from 9 s (bands at 65 k-points) to 18 s (bands at 193 k-points) on 16 vCPUs (AMD EPYC), summing to 38 s.", "BoltzTraP2, band interpolation and Boltzmann transport (5 atoms, 6 bands, 328 irreducible k-points): 6 s on 4 vCPUs (AMD EPYC).", "BoltzTraP2, band interpolation and search for valleys (5 atoms, 6 bands, 328 irreducible k-points): 5 s on 4 vCPUs (AMD EPYC).", "Together these used 11 vCPU-minutes."]}}